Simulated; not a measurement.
{"material": "amorphous SiO₂/largely crystalline HfO₂ with an oxide layer of 75% La and 25% B", "family": "dipole layers between amorphous silica and largely crystalline hafnia", "design": {"dopant": "B", "codopant": "La", "share": 75}, "added_cations_1e14_per_cm2": {"B": 1.81, "La": 5.44}, "method": "Learned potentials made this structure. NEP89 quenched the two films, and PET-MAD relaxed them, and then, with every mass set to 25 u, melted the middle of the stack at 5000 K, held it at 3200 K for 4.5 ps, cooled it to 1400 K in 9 ps and then to 100 K, and relaxed it. r²SCAN at 500 eV (PAW, Γ point, dipole correction) then relaxed it for up to 12 steps, towards 0.12 eV/Å. Atoms tagged 0 stayed where the potentials put them, and those tagged 2 moved as one body. The undoped stacks' and crystalline oxides' values were calculated beforehand in the DFT code, with the same PAW files. A threshold shift is the vacuum step of a blank, which is the same stack with a layer of HfO₂, less this stack's.", "check_against_measurements": "This method missed its check: for six elements, differences between mean shifts were 0.32 V off, where 0.25 was allowed and predicting no change gives 0.44. That supports a large change's direction, and not its size. The other quantities are unchecked.", "limits": "There is no silicon channel, gate metal or fixed charge, and the layer was put at the interface by hand. The potentials have no explicit long-range electrostatics. PET-MAD's energies favour large dipoles more than r²SCAN's do, so it probably exaggerates differences between layers. The slab's free faces can set its gap. The melt's height is fixed by an assumed volume for each oxide, which the added thickness mostly repeats.", "note": "This is one small glass. Its step scatters from glass to glass by 0.6 to 1.2 V, depending on the layer, so only the mean of many is a prediction. A state's shares are as the DFT code divides it among the atoms, and another division would give other shares.", "zero_of_the_shifts": "The blank only adds HfO₂ to HfO₂, which should shift nothing, yet its vacuum step lies 0.26 ± 0.05 V from that of the stack with no layer, for an unknown cause. So the zero of these shifts is unsure by about that much, and those from the blank were mostly more negative than the measured ones.", "threshold_shift_of_all_cells_V": {"mean": -0.609, "standard_error": 0.068, "cells": 127, "mean_from_the_stack_with_no_layer": -0.345}, "r2SCAN": {"vacuum_step_hafnia_less_silica_eV": -1.275, "slab_gap_eV": 4.374, "highest_filled_state_shares": {"O": 0.95, "Si": 0.0, "Hf": 0.05, "La": 0.0, "B": 0.0}, "lowest_empty_state_shares": {"O": 0.33, "Si": 0.01, "Hf": 0.05, "La": 0.61, "B": 0.01}, "threshold_shift_V": -0.249, "largest_force_left_eV_per_angstrom": 0.114, "dopants": {"B": {"effective_coordination_number": 2.95, "oxygen_bond_angstrom": 1.371, "share_of_its_oxygens_on_Si": 0.33, "share_of_its_oxygens_on_Hf": 0.33}, "La": {"effective_coordination_number": 5.11, "oxygen_bond_angstrom": 2.414, "share_of_its_oxygens_on_Si": 0.5, "share_of_its_oxygens_on_Hf": 0.58}}, "Si_O_Si_bridges": 39, "oxygens_on_one_Si": 18, "O_O_bonds": 0}, "structure_from_the_learned_potentials": {"cell_angstrom": [10.5, 10.5, 29.0], "elements": "O Si Si O O O Si O O O O Si O Si Si O Si Si O O O Si Si O O O O O O O O O Si O O O Si Si O O O Si O O O O Si O Si O Si O O O O Si O O Si Si O O Si Si O O Si O Si O O O Hf O O Hf O O Hf O O O Hf Hf Hf O O Hf O O Hf O O Hf O O O Hf O O O O O O Hf Hf O O O O O O O O O O O Hf Hf O O O O O O Hf Hf O O Hf O O Hf Hf Hf O O O O Hf O Hf Hf Hf O O La O O O La La O La O B O La O La O O B O", "tags": "11011110011110101111101110110111100101000000001100000110011111001001000012212211222112212211122211111112211121121222122111212212221122222111122111111111111111111111", "positions_angstrom": [[1.536, 2.458, 9.367], [0.321, 9.514, 8.746], [0.545, 3.571, 8.727], [9.758, 1.616, 10.346], [0.111, 4.485, 9.952], [7.727, 1.936, 11.952], [3.656, 2.257, 14.945], [4.433, 6.752, 5.14], [5.133, 9.379, 5.636], [5.971, 9.355, 12.771], [4.867, 5.477, 9.41], [7.84, 5.489, 10.739], [9.497, 8.912, 15.65], [8.955, 9.348, 6.777], [8.194, 9.566, 16.369], [5.259, 4.156, 5.196], [10.041, 8.733, 11.479], [5.02, 9.814, 11.539], [3.458, 8.709, 16.874], [5.062, 0.779, 10.69], [8.493, 4.589, 11.947], [8.358, 6.497, 8.03], [2.563, 8.537, 12.759], [2.279, 1.523, 14.415], [1.394, 1.434, 11.893], [4.256, 7.725, 7.578], [8.685, 6.377, 9.642], [6.726, 6.459, 11.468], [6.817, 6.023, 7.954], [3.296, 7.156, 12.279], [1.107, 8.714, 12.008], [5.482, 9.065, 10.096], [5.856, 0.049, 9.414], [9.848, 2.943, 7.753], [9.446, 10.3, 7.991], [4.88, 1.285, 14.785], [4.066, 5.213, 5.574], [0.867, 1.394, 10.367], [5.896, 3.523, 7.607], [5.955, 1.586, 5.681], [10.474, 4.151, 5.464], [6.244, 3.152, 6.061], [1.408, 8.662, 7.814], [2.59, 8.597, 5.573], [10.284, 9.016, 5.851], [8.441, 7.936, 7.351], [1.126, 2.038, 13.373], [9.078, 10.046, 11.71], [6.064, 0.06, 6.295], [7.864, 3.404, 5.874], [1.165, 8.214, 6.281], [2.559, 4.74, 5.127], [1.379, 4.453, 7.63], [7.427, 0.433, 9.736], [1.212, 10.497, 9.645], [1.242, 4.994, 6.078], [0.971, 6.608, 6.11], [2.569, 6.543, 9.265], [7.473, 3.426, 12.596], [8.438, 0.891, 10.94], [3.521, 9.744, 12.197], [7.126, 4.289, 9.853], [9.262, 3.897, 6.538], [3.867, 6.323, 8.367], [9.433, 7.439, 12.184], [5.434, 0.229, 7.794], [4.122, 8.143, 5.979], [10.218, 8.478, 9.861], [6.134, 4.733, 8.668], [9.126, 5.378, 7.18], [7.634, 10.082, 6.138], [3.843, 5.244, 7.173], [7.131, 2.313, 18.452], [5.528, 7.728, 22.057], [5.527, 10.452, 21.863], [1.982, 10.374, 19.769], [9.027, 7.728, 22.055], [7.279, 5.242, 23.818], [4.152, 7.65, 18.424], [9.106, 1.532, 18.368], [9.03, 10.451, 21.864], [0.277, 2.801, 23.868], [9.027, 3.949, 23.445], [0.418, 2.468, 18.487], [8.939, 2.323, 15.469], [3.776, 5.242, 23.818], [9.026, 2.477, 22.055], [3.788, 2.516, 18.526], [3.777, 8.05, 23.87], [7.277, 2.8, 23.873], [9.173, 10.383, 19.551], [2.061, 1.209, 18.244], [3.528, 2.885, 16.426], [9.029, 9.198, 23.447], [0.278, 8.05, 23.87], [0.278, 10.493, 23.82], [3.2, 4.647, 11.955], [2.021, 5.298, 19.699], [5.411, 1.105, 18.217], [7.744, 3.29, 16.812], [0.297, 6.414, 20.228], [5.817, 8.679, 18.817], [3.81, 3.957, 19.942], [0.276, 5.243, 23.818], [2.028, 3.948, 23.445], [5.016, 5.765, 12.296], [3.808, 6.445, 20.171], [8.207, 6.1, 15.563], [7.277, 10.491, 23.82], [7.472, 3.84, 19.702], [7.251, 6.333, 20.241], [9.029, 5.202, 21.86], [2.042, 3.807, 18.241], [2.028, 10.451, 21.863], [5.528, 5.202, 21.862], [5.528, 2.477, 22.058], [3.75, 1.184, 20.212], [5.528, 3.949, 23.445], [7.277, 6.613, 22.344], [5.619, 6.349, 14.07], [9.051, 5.874, 17.79], [0.034, 3.96, 19.69], [2.028, 2.477, 22.055], [5.965, 3.998, 12.438], [3.778, 2.801, 23.871], [3.777, 1.362, 22.346], [9.017, 5.383, 19.729], [7.278, 8.05, 23.872], [2.027, 5.202, 21.862], [2.028, 9.198, 23.446], [2.253, 6.433, 17.957], [3.519, 9.149, 19.734], [0.277, 6.612, 22.344], [5.528, 9.199, 23.447], [0.276, 1.362, 22.345], [2.027, 7.729, 22.054], [3.777, 10.492, 23.821], [0.087, 3.058, 16.522], [1.453, 3.681, 13.253], [5.62, 5.045, 19.683], [0.073, 6.256, 15.993], [7.277, 1.363, 22.346], [3.777, 6.613, 22.344], [5.373, 10.28, 19.75], [5.521, 3.595, 18.134], [7.266, 0.806, 20.1], [7.694, 7.685, 13.722], [2.418, 8.617, 14.363], [0.29, 1.14, 20.23], [5.36, 6.087, 17.922], [1.088, 8.379, 16.588], [1.778, 4.7, 16.171], [8.343, 9.484, 17.995], [4.711, 9.539, 15.024], [3.655, 3.729, 14.106], [9.256, 6.089, 16.452], [6.87, 8.863, 15.699], [6.25, 4.882, 16.002], [10.176, 1.809, 13.941], [1.278, 6.054, 10.94], [8.089, 0.647, 15.947], [0.44, 9.381, 18.94], [2.8, 3.997, 13.032], [7.777, 3.362, 14.192]]}, "structure_after_r2SCAN": {"cell_angstrom": [10.5, 10.5, 29.0], "elements": "O Si Si O O O Si O O O O Si O Si Si O Si Si O O O Si Si O O O O O O O O O Si O O O Si Si O O O Si O O O O Si O Si O Si O O O O Si O O Si Si O O Si Si O O Si O Si O O O Hf O O Hf O O Hf O O O Hf Hf Hf O O Hf O O Hf O O Hf O O O Hf O O O O O O Hf Hf O O O O O O O O O O O Hf Hf O O O O O O Hf Hf O O Hf O O Hf Hf Hf O O O O Hf O Hf Hf Hf O O La O O O La La O La O B O La O La O O B O", "tags": "11011110011110101111101110110111100101000000001100000110011111001001000012212211222112212211122211111112211121121222122111212212221122222111122111111111111111111111", "positions_angstrom": [[1.544, 2.452, 9.321], [0.324, 9.531, 8.722], [0.545, 3.571, 8.727], [9.762, 1.565, 10.299], [0.069, 4.445, 9.956], [7.654, 1.982, 11.802], [3.587, 2.454, 14.704], [4.433, 6.752, 5.14], [5.133, 9.379, 5.636], [5.894, 9.466, 12.709], [4.87, 5.486, 9.422], [7.834, 5.525, 10.698], [9.27, 8.954, 15.373], [8.955, 9.348, 6.777], [8.01, 9.641, 16.134], [5.259, 4.156, 5.196], [9.965, 8.78, 11.438], [4.945, 9.89, 11.477], [3.216, 9.047, 16.722], [5.03, 0.835, 10.625], [8.427, 4.625, 11.92], [8.358, 6.497, 8.03], [2.476, 8.591, 12.648], [2.141, 1.738, 14.362], [1.403, 1.461, 11.837], [4.256, 7.725, 7.578], [8.729, 6.387, 9.624], [6.69, 6.509, 11.334], [6.817, 6.023, 7.954], [3.134, 7.199, 12.13], [1.009, 8.856, 11.974], [5.418, 9.096, 10.07], [5.833, 0.063, 9.386], [9.848, 2.943, 7.753], [9.446, 10.3, 7.991], [4.778, 1.459, 14.5], [4.066, 5.213, 5.574], [0.877, 1.388, 10.316], [5.896, 3.523, 7.607], [5.955, 1.586, 5.681], [10.474, 4.151, 5.464], [6.244, 3.152, 6.061], [1.408, 8.662, 7.814], [2.59, 8.597, 5.573], [10.284, 9.016, 5.851], [8.441, 7.936, 7.351], [1.016, 2.158, 13.244], [8.962, 10.052, 11.679], [6.064, 0.06, 6.295], [7.864, 3.404, 5.874], [1.165, 8.214, 6.281], [2.559, 4.74, 5.127], [1.379, 4.453, 7.63], [7.407, 0.423, 9.666], [1.246, 10.494, 9.606], [1.242, 4.994, 6.078], [0.971, 6.608, 6.11], [2.557, 6.554, 9.223], [7.342, 3.457, 12.431], [8.401, 0.904, 10.866], [3.45, 9.799, 12.125], [7.17, 4.296, 9.803], [9.262, 3.897, 6.538], [3.867, 6.323, 8.367], [9.401, 7.447, 12.099], [5.434, 0.229, 7.794], [4.122, 8.143, 5.979], [10.185, 8.515, 9.829], [6.134, 4.733, 8.668], [9.126, 5.378, 7.18], [7.634, 10.082, 6.138], [3.843, 5.244, 7.173], [7.017, 2.525, 18.213], [5.393, 7.957, 21.718], [5.392, 10.68, 21.524], [1.881, 10.598, 19.427], [8.892, 7.956, 21.716], [7.144, 5.47, 23.479], [3.99, 7.882, 18.146], [8.991, 1.69, 18.019], [8.895, 10.68, 21.525], [0.142, 3.03, 23.529], [8.892, 4.178, 23.106], [0.296, 2.672, 18.162], [8.774, 2.398, 15.264], [3.642, 5.471, 23.479], [8.891, 2.706, 21.716], [3.664, 2.756, 18.228], [3.642, 8.279, 23.531], [7.142, 3.029, 23.535], [9.066, 10.572, 19.238], [1.954, 1.441, 17.903], [3.563, 3.185, 16.14], [8.894, 9.427, 23.108], [0.143, 8.279, 23.531], [0.143, 10.721, 23.482], [3.063, 4.7, 11.642], [1.868, 5.511, 19.35], [5.286, 1.329, 17.9], [7.634, 3.448, 16.572], [0.159, 6.646, 19.888], [5.66, 8.915, 18.448], [3.654, 4.198, 19.628], [0.142, 5.471, 23.479], [1.893, 4.177, 23.106], [4.9, 5.794, 12.032], [3.663, 6.671, 19.847], [8.047, 6.163, 15.246], [7.142, 10.72, 23.482], [7.372, 4.07, 19.427], [7.117, 6.577, 19.897], [8.894, 5.43, 21.522], [1.91, 4.007, 17.905], [1.893, 10.679, 21.524], [5.393, 5.431, 21.523], [5.393, 2.706, 21.719], [3.618, 1.415, 19.881], [5.393, 4.177, 23.106], [7.142, 6.842, 22.006], [5.445, 6.386, 13.813], [8.922, 6.069, 17.456], [-0.098, 4.186, 19.34], [1.893, 2.705, 21.717], [5.851, 4.035, 12.186], [3.643, 3.03, 23.532], [3.642, 1.59, 22.007], [8.883, 5.612, 19.395], [7.143, 8.278, 23.533], [1.892, 5.43, 21.523], [1.893, 9.426, 23.107], [2.099, 6.644, 17.621], [3.411, 9.363, 19.504], [0.142, 6.841, 22.005], [5.394, 9.427, 23.108], [0.141, 1.591, 22.006], [1.892, 7.957, 21.715], [3.642, 10.721, 23.483], [-0.055, 3.225, 16.218], [1.325, 3.797, 13.025], [5.486, 5.293, 19.363], [-0.084, 6.357, 15.629], [7.142, 1.591, 22.008], [3.642, 6.842, 22.005], [5.24, 10.498, 19.418], [5.426, 3.809, 17.906], [7.146, 1.013, 19.784], [7.544, 7.788, 13.522], [2.347, 8.654, 14.249], [0.18, 1.355, 19.894], [5.176, 6.305, 17.596], [0.9, 8.502, 16.342], [1.613, 4.841, 15.804], [8.222, 9.602, 17.753], [4.573, 9.733, 14.899], [3.556, 3.858, 13.786], [9.11, 6.21, 16.106], [6.667, 8.927, 15.536], [6.076, 4.979, 15.728], [10.049, 1.896, 13.75], [1.121, 6.16, 10.816], [7.918, 0.711, 15.683], [0.336, 9.604, 18.611], [2.67, 4.086, 12.736], [7.554, 3.375, 14.03]]}, "run_times": ["melt and quench of 2 cells with the learned potential PET-MAD, 64 runs (164 atoms): 2,073 to 5,187 s each on 4 vCPUs (AMD EPYC, Intel Xeon).", "r²SCAN relaxation, 127 runs (164 atoms): 141 to 1,256 s each on 16 vCPUs (AMD EPYC, Intel Xeon).", "HSE06 single point, 4 runs (164 atoms): 614 to 1,033 s each on 16 vCPUs (Intel Xeon)."]}